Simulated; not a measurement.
{"material": "amorphous SiO₂/largely crystalline HfO₂ with an oxide layer of 50% Al and 50% Zr", "family": "dipole layers between amorphous silica and largely crystalline hafnia", "design": {"dopant": "Al", "codopant": "Zr", "share": 50}, "added_cations_1e14_per_cm2": {"Al": 3.63, "Zr": 3.63}, "method": "Learned potentials made this structure. NEP89 quenched the two films, and PET-MAD relaxed them, and then, with every mass set to 25 u, melted the middle of the stack at 5000 K, held it at 3200 K for 4.5 ps, cooled it to 1400 K in 9 ps and then to 100 K, and relaxed it. r²SCAN at 500 eV (PAW, Γ point, dipole correction) then relaxed it for up to 12 steps, towards 0.12 eV/Å. Atoms tagged 0 stayed where the potentials put them, and those tagged 2 moved as one body. The undoped stacks' and crystalline oxides' values were calculated beforehand in the DFT code, with the same PAW files. A threshold shift is the vacuum step of a blank, which is the same stack with a layer of HfO₂, less this stack's.", "check_against_measurements": "This method missed its check: for six elements, differences between mean shifts were 0.32 V off, where 0.25 was allowed and predicting no change gives 0.44. That supports a large change's direction, and not its size. The other quantities are unchecked. Measured with Al alone, in other stacks: +40 mV for each 10¹⁴/cm² (Suarez-Segovia et al., IEEE Electron Device Letters), and +0.12 V for 0.56 nm of its oxide (Zheng et al., IEEE Transactions on Electron Devices, 2022). No measured shift was compared for Zr.", "limits": "There is no silicon channel, gate metal or fixed charge, and the layer was put at the interface by hand. The potentials have no explicit long-range electrostatics. PET-MAD's energies favour large dipoles more than r²SCAN's do, so it probably exaggerates differences between layers. The slab's free faces can set its gap. The melt's height is fixed by an assumed volume for each oxide, which the added thickness mostly repeats.", "note": "This is one small glass. Its step scatters from glass to glass by 0.6 to 1.2 V, depending on the layer, so only the mean of many is a prediction. A state's shares are as the DFT code divides it among the atoms, and another division would give other shares.", "zero_of_the_shifts": "The blank only adds HfO₂ to HfO₂, which should shift nothing, yet its vacuum step lies 0.26 ± 0.05 V from that of the stack with no layer, for an unknown cause. So the zero of these shifts is unsure by about that much, and those from the blank were mostly more negative than the measured ones.", "threshold_shift_of_all_cells_V": {"mean": 0.092, "standard_error": 0.076, "cells": 128, "mean_from_the_stack_with_no_layer": 0.357}, "r2SCAN": {"vacuum_step_hafnia_less_silica_eV": -1.807, "slab_gap_eV": 4.047, "highest_filled_state_shares": {"O": 0.95, "Si": 0.0, "Hf": 0.04, "Al": 0.0, "Zr": 0.0}, "lowest_empty_state_shares": {"O": 0.41, "Si": 0.0, "Hf": 0.59, "Al": 0.0, "Zr": 0.0}, "threshold_shift_V": 0.132, "largest_force_left_eV_per_angstrom": 0.082, "dopants": {"Al": {"effective_coordination_number": 3.86, "oxygen_bond_angstrom": 1.754, "share_of_its_oxygens_on_Si": 0.21, "share_of_its_oxygens_on_Hf": 0.64}, "Zr": {"effective_coordination_number": 4.9, "oxygen_bond_angstrom": 2.057, "share_of_its_oxygens_on_Si": 0.44, "share_of_its_oxygens_on_Hf": 0.44}}, "Si_O_Si_bridges": 43, "oxygens_on_one_Si": 10, "O_O_bonds": 0}, "structure_from_the_learned_potentials": {"cell_angstrom": [10.5, 10.5, 29.0], "elements": "O O O Si O O O Si Si Si O O O O Si O O O O O O O O O O Si Si O O O Si Si O Si O O Si O O O Si Si Si O Si O O Si O O O O O O O O Si O Si O O Si Si O Si O Si Si O Si O O O Hf O O Hf O O Hf O O O Hf O O Hf Hf Hf O O Hf Hf O O O Hf Hf O O O O O O O Hf O Hf Hf Hf O O O O O O O Hf O O Hf O O Hf O Hf O O O Hf Hf O Hf O O O O O O O O Hf Hf O Al O O Zr O Al O O O Zr O O Al O O Zr O O O Zr O Al", "tags": "1001110110101101100000101001101011100010000010100111001000101100001101112212211111121222211122112122221221111212122211112211211111112121122221211111111111111111111111", "positions_angstrom": [[8.835, 7.831, 14.45], [8.244, 7.063, 5.176], [1.873, 1.411, 6.995], [3.629, 2.984, 11.681], [2.486, 4.108, 11.759], [2.314, 6.23, 10.186], [1.326, 9.439, 7.264], [6.885, 6.396, 10.947], [9.809, 2.662, 9.592], [7.905, 9.722, 8.471], [4.75, 10.038, 11.218], [9.821, 8.393, 6.454], [8.015, 6.77, 12.092], [0.631, 3.179, 13.338], [4.308, 3.884, 6.384], [8.822, 3.497, 12.125], [6.265, 2.278, 9.309], [9.495, 9.501, 8.801], [7.973, 9.884, 5.26], [5.726, 4.216, 5.661], [7.394, 2.097, 5.528], [3.8, 10.243, 7.489], [4.935, 2.199, 15.849], [7.485, 3.846, 7.577], [7.409, 5.77, 9.524], [7.238, 3.66, 5.964], [0.405, 1.994, 6.744], [0.423, 2.781, 10.74], [6.979, 1.532, 11.852], [1.698, 5.361, 7.731], [5.601, 8.773, 11.764], [2.68, 9.256, 8.112], [4.566, 3.647, 10.553], [3.143, 10.39, 11.096], [8.707, 1.624, 10.061], [7.784, 0.582, 7.59], [1.443, 4.853, 6.2], [3.001, 4.612, 5.69], [3.064, 1.497, 11.38], [8.394, 4.509, 5.186], [8.338, 4.94, 8.435], [3.43, 1.327, 7.384], [1.965, 6.646, 8.67], [0.536, 7.417, 8.727], [7.622, 7.627, 13.446], [4.382, 4.26, 7.988], [9.365, 4.196, 9.392], [0.031, 8.687, 7.857], [7.431, 8.528, 7.432], [2.553, 9.809, 9.666], [4.5, 7.942, 12.649], [6.847, 8.99, 12.834], [0.649, 3.451, 6.107], [0.347, 5.81, 5.397], [7.068, 10.201, 9.787], [4.195, 2.248, 6.297], [9.213, 5.822, 5.712], [9.158, 5.789, 7.339], [7.157, 1.292, 10.255], [9.852, 1.128, 5.864], [4.224, 4.229, 18.221], [10.427, 3.721, 12.008], [8.248, 0.815, 6.036], [3.086, 7.684, 8.051], [8.273, 8.459, 6.017], [10.147, 2.132, 8.14], [1.885, 5.583, 11.612], [4.854, 3.086, 9.11], [3.798, 1.894, 8.857], [8.002, 2.301, 12.902], [2.524, 6.427, 12.852], [6.137, 7.804, 10.564], [9.086, 0.929, 21.549], [5.162, 9.765, 22.249], [4.883, 6.446, 19.74], [3.888, 2.623, 23.447], [5.361, 6.086, 21.937], [7.721, 9.221, 18.903], [9.31, 7.935, 21.082], [2.883, 3.29, 19.546], [9.572, 4.356, 18.176], [10.448, 7.046, 17.11], [1.298, 0.422, 16.571], [2.782, 7.648, 23.193], [10.053, 6.148, 19.75], [0.994, 4.299, 21.754], [5.255, 2.553, 21.907], [7.716, 0.886, 23.085], [0.324, 6.295, 21.736], [10.221, 2.957, 15.941], [3.041, 1.533, 18.173], [4.406, 0.276, 19.206], [2.542, 4.302, 23.056], [3.342, 9.603, 23.642], [8.978, 3.888, 21.263], [7.175, 6.644, 20.858], [10.423, 2.497, 22.014], [1.026, 0.648, 18.584], [5.961, 8.034, 22.738], [6.81, 5.873, 23.434], [3.748, 4.206, 21.411], [6.276, 4.271, 21.53], [4.356, 9.804, 17.294], [8.676, 9.407, 23.047], [1.087, 8.244, 22.284], [9.398, 8.062, 18.645], [2.613, 9.636, 19.301], [3.237, 0.676, 16.2], [8.31, 4.983, 19.621], [7.937, 7.508, 22.608], [9.593, 1.3, 18.121], [9.084, 2.556, 23.566], [5.529, 7.359, 17.277], [1.411, 2.632, 23.619], [1.512, 6.057, 23.498], [1.066, 0.64, 22.078], [0.03, 9.602, 19.502], [6.366, 7.655, 19.119], [4.434, 3.104, 13.058], [9.084, 1.35, 13.685], [10.173, 9.736, 21.485], [3.815, 7.676, 21.535], [7.256, 3.449, 19.128], [5.798, 2.918, 18.063], [6.099, 10.443, 23.824], [4.393, 5.697, 16.781], [3.8, 9.839, 14.77], [1.234, 2.108, 20.012], [2.782, 6.62, 17.771], [3.225, 7.669, 19.511], [0.902, 5.68, 18.28], [6.363, 6.944, 14.317], [7.848, 4.199, 22.932], [1.838, 6.434, 20.133], [6.379, 0.824, 21.52], [1.728, 3.978, 18.128], [5.226, 9.152, 20.08], [6.609, 2.638, 23.415], [9.24, 5.932, 22.944], [3.765, 0.826, 21.571], [3.967, 5.914, 23.456], [7.861, 0.163, 17.404], [2.641, 1.022, 23.217], [7.631, 2.264, 16.714], [6.566, 3.048, 15.516], [2.487, 2.004, 14.851], [9.362, 9.253, 16.933], [0.345, 1.779, 14.637], [6.886, 9.874, 15.907], [9.245, 2.866, 17.351], [4.741, 2.315, 19.826], [2.283, 9.66, 12.259], [7.923, 6.632, 18.393], [4.692, 6.017, 13.421], [3.918, 4.746, 15.045], [6.134, 4.421, 16.565], [3.845, 3.05, 14.655], [6.126, 0.874, 18.29], [5.784, 5.575, 11.833], [5.294, 8.731, 15.709], [3.912, 7.209, 15.149], [0.992, 8.542, 14.837], [7.072, 3.096, 13.94], [2.582, 8.393, 13.765], [0.294, 5.301, 11.758], [10.025, 8.148, 15.676]]}, "structure_after_r2SCAN": {"cell_angstrom": [10.5, 10.5, 29.0], "elements": "O O O Si O O O Si Si Si O O O O Si O O O O O O O O O O Si Si O O O Si Si O Si O O Si O O O Si Si Si O Si O O Si O O O O O O O O Si O Si O O Si Si O Si O Si Si O Si O O O Hf O O Hf O O Hf O O O Hf O O Hf Hf Hf O O Hf Hf O O O Hf Hf O O O O O O O Hf O Hf Hf Hf O O O O O O O Hf O O Hf O O Hf O Hf O O O Hf Hf O Hf O O O O O O O O Hf Hf O Al O O Zr O Al O O O Zr O O Al O O Zr O O O Zr O Al", "tags": "1001110110101101100000101001101011100010000010100111001000101100001101112212211111121222211122112122221221111212122211112211211111112121122221211111111111111111111111", "positions_angstrom": [[8.649, 7.748, 14.471], [8.244, 7.063, 5.176], [1.873, 1.411, 6.995], [3.551, 2.905, 11.651], [2.428, 4.051, 11.757], [2.281, 6.183, 10.181], [1.326, 9.439, 7.264], [6.785, 6.344, 10.935], [9.774, 2.645, 9.587], [7.905, 9.722, 8.471], [4.64, 9.976, 11.242], [9.821, 8.393, 6.454], [7.885, 6.711, 12.106], [0.49, 3.181, 13.388], [4.308, 3.884, 6.384], [8.694, 3.486, 12.128], [6.252, 2.289, 9.274], [9.495, 9.501, 8.801], [7.973, 9.884, 5.26], [5.726, 4.216, 5.661], [7.394, 2.097, 5.528], [3.8, 10.243, 7.489], [4.706, 2.054, 15.813], [7.485, 3.846, 7.577], [7.374, 5.743, 9.524], [7.238, 3.66, 5.964], [0.405, 1.994, 6.744], [0.335, 2.727, 10.791], [6.871, 1.512, 11.805], [1.698, 5.361, 7.731], [5.46, 8.69, 11.774], [2.68, 9.256, 8.112], [4.515, 3.589, 10.563], [3.038, 10.331, 11.105], [8.659, 1.615, 10.043], [7.784, 0.582, 7.59], [1.443, 4.853, 6.2], [3.001, 4.612, 5.69], [2.947, 1.44, 11.335], [8.394, 4.509, 5.186], [8.338, 4.94, 8.435], [3.43, 1.327, 7.384], [1.965, 6.646, 8.67], [0.536, 7.417, 8.727], [7.451, 7.549, 13.457], [4.382, 4.26, 7.988], [9.364, 4.19, 9.389], [0.031, 8.687, 7.857], [7.431, 8.528, 7.432], [2.491, 9.783, 9.659], [4.351, 7.851, 12.641], [6.693, 8.911, 12.846], [0.649, 3.451, 6.107], [0.347, 5.81, 5.397], [7.031, 10.182, 9.769], [4.195, 2.248, 6.297], [9.213, 5.822, 5.712], [9.158, 5.789, 7.339], [7.112, 1.276, 10.218], [9.852, 1.128, 5.864], [3.879, 4.001, 18.142], [10.306, 3.68, 12.032], [8.248, 0.815, 6.036], [3.086, 7.684, 8.051], [8.273, 8.459, 6.017], [10.147, 2.132, 8.14], [1.792, 5.51, 11.572], [4.842, 3.087, 9.106], [3.798, 1.894, 8.857], [7.87, 2.272, 12.873], [2.384, 6.352, 12.829], [6.02, 7.75, 10.563], [8.709, 0.694, 21.527], [4.785, 9.531, 22.227], [4.556, 6.23, 19.715], [3.511, 2.388, 23.425], [4.984, 5.852, 21.915], [7.404, 9.02, 18.878], [8.935, 7.712, 21.05], [2.55, 3.07, 19.493], [9.234, 4.171, 18.146], [10.176, 6.885, 17.1], [1.027, 0.287, 16.488], [2.405, 7.414, 23.171], [9.73, 5.942, 19.725], [0.617, 4.064, 21.732], [4.878, 2.318, 21.885], [7.338, 0.652, 23.063], [-0.053, 6.06, 21.715], [9.961, 2.817, 15.926], [2.735, 1.334, 18.137], [4.106, 0.069, 19.166], [2.164, 4.067, 23.034], [2.966, 9.369, 23.62], [8.607, 3.666, 21.242], [6.818, 6.411, 20.844], [10.046, 2.262, 21.992], [0.732, 0.418, 18.529], [5.584, 7.8, 22.716], [6.433, 5.639, 23.412], [3.371, 3.971, 21.389], [5.899, 4.037, 21.508], [4.09, 9.657, 17.262], [8.299, 9.172, 23.025], [0.71, 8.009, 22.262], [9.085, 7.866, 18.632], [2.294, 9.413, 19.202], [2.974, 0.525, 16.154], [7.982, 4.78, 19.583], [7.56, 7.273, 22.586], [9.313, 1.122, 18.091], [8.707, 2.321, 23.544], [5.205, 7.19, 17.287], [1.034, 2.397, 23.597], [1.135, 5.823, 23.476], [0.689, 0.405, 22.056], [-0.293, 9.403, 19.5], [6.052, 7.452, 19.116], [4.332, 2.949, 13.044], [8.953, 1.28, 13.592], [9.796, 9.502, 21.463], [3.438, 7.441, 21.513], [6.891, 3.288, 19.096], [5.466, 2.713, 18.015], [5.722, 10.208, 23.802], [4.11, 5.507, 16.744], [3.584, 9.694, 14.756], [0.928, 1.857, 19.978], [2.473, 6.394, 17.731], [2.9, 7.441, 19.467], [0.586, 5.478, 18.253], [6.187, 6.843, 14.303], [7.471, 3.965, 22.91], [1.51, 6.212, 20.094], [6.002, 0.59, 21.498], [1.37, 3.758, 18.114], [4.871, 8.929, 20.061], [6.232, 2.404, 23.393], [8.863, 5.697, 22.922], [3.388, 0.592, 21.549], [3.59, 5.68, 23.434], [7.581, -0.01, 17.409], [2.264, 0.788, 23.195], [7.352, 2.092, 16.701], [6.344, 2.921, 15.496], [2.287, 1.858, 14.792], [9.117, 9.098, 16.953], [0.15, 1.697, 14.61], [6.638, 9.715, 15.898], [8.971, 2.679, 17.312], [4.412, 2.106, 19.797], [2.151, 9.596, 12.246], [7.604, 6.441, 18.385], [4.544, 5.916, 13.384], [3.686, 4.603, 14.975], [5.853, 4.274, 16.546], [3.638, 2.907, 14.596], [5.842, 0.683, 18.289], [5.668, 5.518, 11.806], [5.049, 8.572, 15.711], [3.707, 7.064, 15.107], [0.806, 8.398, 14.833], [6.95, 3.017, 13.956], [2.384, 8.283, 13.73], [0.204, 5.242, 11.716], [9.838, 8.031, 15.692]]}, "run_times": ["melt and quench of 2 cells with the learned potential PET-MAD, 64 runs (166 atoms): 2,160 to 4,729 s each on 4 vCPUs (Intel Xeon).", "r²SCAN relaxation, 128 runs (166 atoms): 83 to 837 s each on 16 vCPUs (AMD EPYC, Intel Xeon).", "HSE06 single point, 4 runs (166 atoms): 379 to 714 s each on 16 vCPUs (AMD EPYC, Intel Xeon)."]}